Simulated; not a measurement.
{"formula": "Zr4CoAl", "space_group": "I422", "property": "Bader charges", "method": {"name": "r²SCAN, with Bader's analysis of the density", "program": "our DFT code", "known_error": "In our tests on over 100 crystals, our DFT code's and VASP's mean charges of an element differed by 0.01 e in the median, and by about 0.3 e at most, in perchlorates, where our DFT code's match a calculation with all the electrons."}, "notes": ["A Bader charge is not an oxidation state: in a salt it's usually smaller, and in an alloy it also counts how the atoms share the space.", "Our own script averages the atoms' charges, and gives any maximum of the density on a bond between two like atoms of a non-metal or metalloid to those atoms.", "Electrons between the atoms, as in an electride, count as an atom's unless the density has a maximum there.", "The remaining notes are on the crystal's structure and ground state.", "r²SCAN puts the magnetic metals Cr, Fe and Co too low in energy beside many of their compounds, so one that has been made can seem unstable, most of all where that element is among its competing phases.", "r²SCAN can give a metal moments that are too large, or that the real one lacks, and can choose the wrong order."], "values": {"mean_charges_e": {"Zr": 0.7, "Co": -1.75, "Al": -1.05}, "mean_basin_volumes_Å3": {"Zr": 19.3, "Co": 21.2, "Al": 19.8}}, "structure": {"cell": {"a": 6.694, "c": 5.284}, "sites": [["Zr", "8j", 0.3403, 0.8403, 0.25], ["Co", "2a", 0, 0, 0], ["Al", "2b", 0, 0, 0.5]], "relaxed_in": "r²SCAN", "starting_structure": "a calculated one from the Alexandria database"}, "ground_state": {"method": "r²SCAN", "program": "our DFT code", "energy_above_hull_meV_per_atom": 118, "magnetic_order": "ferromagnetic"}, "run_times": {"this_property": ["Our DFT code, r²SCAN single point with Bader charges (6 atoms, 12×12×12 k-mesh, spin-polarised): 69 s on 16 vCPUs (Intel Xeon)."]}}